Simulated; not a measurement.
{"title": "The resistivity that dilute Hf adds to Ir", "method": "Plane-wave PAW DFT in our DFT code, at 570 eV with a Fermi–Dirac smearing of 0.1 eV. In a small cell of 64 sites, r²SCAN relaxed each defect from one or more shaken starts with no symmetry, and the lowest end was searched for lower electronic and magnetic states in each functional but LAK, which is run without spin, and only where r²SCAN finds no moment. A moment that gains under 0.01 eV is dropped. That form, and up to two within 0.2 eV of it, were then relaxed with their symmetry held in a large cell of 216 sites at the crystal's own lattice, which chose between them. The resistivity is that of a lone defect in the infinite metal, to all orders in the large cell's self-consistent potential (on 4×4×4 k-points), and is averaged over its equivalent sites and orientations. One at.% is one defect for each 100 of the crystal's atoms. PBEsol, RPBE and LAK take the same structure, scaled to their own volume of the crystal. It's the cold, dilute limit, with no phonons, clusters or Kondo effect, and with no spin–orbit coupling unless that is named.", "our tests": "In our r²SCAN tests on about ten symmetric defects in six good metals, a denser mesh or a smearing of 0.04 eV changed the resistivity by at most 2%, and a cell of half the size by at most 4% (or 5% for one very weak scatterer). On 28 impurities' places, about twice as many fresh starts of the same kinds found nothing lower by more than about 0.01 eV, but other kinds of start often did. The functionals' spread is no bound on the error. Where H, B, C, N, O, F, P, S, Cl or Ar stands for a host atom, it was also searched from farther off that site. That found a lower form or pair at about one site in five, as their records say. Other guests had that search only in a few roomy hosts. About 600 of the searched sites also had a wider search in VASP, which led to a still lower form or pair at about 4% of them, so some of the rest probably have one too.", "lab check": "This method passed its lab check on elemental metals. The main method differed from the measured residual resistivities of 67 solutes and vacancies, in 12 elemental metals, by 30% on average, where our limit for passing is 35%. The 6 vacancies were off by a factor of 1.6 on average (5 too high), and the 12 solutes in cobalt by a factor of 1.6 on average (11 too low). The worst was a magnetic solute, too low by a factor of 4.9 in r²SCAN, but within a quarter in three other functionals. The main method differed from 6 less certain values, among them Ru's only two, by a factor of 2.3 on average. We found no measurement for Rh, Ir or a compound.", "host": {"formula": "Ir", "structure": "fcc", "space group": "Fm-3m (225)", "a, b and c in r²SCAN, Å": [3.846, 3.846, 3.846]}, "defects": [{"defect": "Hf on the Ir site", "the added resistivity in the dilute limit, in µΩ·cm per at.%, as a mean over directions": {"r²SCAN": 3.08, "PBEsol": 2.97, "RPBE": 3.04, "LAK": 3.25}, "the methods' range, as % of their mean": 9, "that resistivity from the small cell, in r²SCAN": {"relaxed": 2.97, "with the host's atoms left on their sites": 2.93, "relaxed, with spin–orbit coupling": 3.57}, "the relaxed defect, in r²SCAN": {"nearest atoms' distances from it, Å (and those of their sites in the perfect crystal)": ["12 Ir at 2.74 (2.72)"], "largest move of a host atom, Å": 0.04, "swelling of the crystal at a fixed number of sites, Å³, from the stress": 4.9, "Bader charge, e": 1.85}, "search": {"starts": 1}, "doubts": ["Some of these results are doubtful; see the notes after them."], "notes_on_the_results": {"doubts": ["Its r²SCAN energy of formation is about 0.3 eV lower than in the small cell, and so may not have converged.", "Spin–orbit coupling, which these values lack, raises the small cell's by 20%."]}}], "series": ["The resistivity of Hf in place of an atom in conductors for wiring", "The resistivity of foreign atoms on the Ir site of Ir"], "structures, in r²SCAN": {"crystal": {"primitive vectors, Å": [[0.0, 1.9228, 1.9228], [1.9228, 0.0, 1.9228], [1.9228, 1.9228, 0.0]], "atoms, Å": ["Ir 0 0 0"], "supercell, in primitive vectors": [[6, 0, 0], [0, 6, 0], [0, 0, 6]]}, "Hf on the Ir site": {"place in the crystal, Å": [0.0, 0.0, 0.0], "nearest atoms, from there": ["Hf 0 0 0", "Ir 1.939 1.939 0", "Ir -1.939 -1.939 0", "Ir 1.939 0 1.939", "Ir 0 -1.939 1.939", "Ir -1.939 0 -1.939", "Ir 0 1.939 -1.939", "Ir 0 1.939 1.939", "Ir -1.939 0 1.939", "Ir -1.939 1.939 0", "Ir 0 -1.939 -1.939", "Ir 1.939 0 -1.939", "Ir 1.939 -1.939 0", "Ir 0 0 3.838", "Ir 0 3.838 0", "Ir -3.838 0 0", "Ir 3.838 0 0", "Ir 0 -3.838 0", "Ir 0 0 -3.838"]}}, "run_times": ["r²SCAN relaxation of the perfect crystal in our DFT code (1 atoms): 4 s on 8 vCPUs (AMD EPYC).", "r²SCAN relaxations from several starts, without symmetry, in our DFT code (64 atoms): 743 s on 16 vCPUs (AMD EPYC).", "r²SCAN search for lower electronic states in our DFT code (64 atoms): 387 s on 16 vCPUs (AMD EPYC).", "PBEsol stresses of the perfect crystal, for its volume, in our DFT code (1 atoms): 7 s on 8 vCPUs (AMD EPYC).", "PBEsol search for lower electronic states in our DFT code (64 atoms): 181 s on 16 vCPUs (AMD EPYC).", "RPBE stresses of the perfect crystal, for its volume, in our DFT code (1 atoms): 7 s on 8 vCPUs (AMD EPYC).", "RPBE search for lower electronic states in our DFT code (64 atoms): 153 s on 16 vCPUs (AMD EPYC).", "r²SCAN relaxation in our DFT code (216 atoms): 138 s on 16 vCPUs (AMD EPYC).", "r²SCAN residual resistivity in our DFT code, 3 runs (64 to 216 atoms): 37 to 654 s each on 16 vCPUs (AMD EPYC, Intel Xeon).", "PBEsol residual resistivity in our DFT code (216 atoms): 319 s on 16 vCPUs (AMD EPYC).", "RPBE residual resistivity in our DFT code (216 atoms): 1,017 s on 16 vCPUs (Intel Xeon).", "LAK stresses of the perfect crystal, for its volume, in our DFT code (1 atoms): 8 s on 8 vCPUs (AMD EPYC).", "LAK residual resistivity in our DFT code (216 atoms): 418 s on 16 vCPUs (AMD EPYC).", "r²SCAN+SOC residual resistivity in our DFT code (64 atoms): 370 s on 16 vCPUs (AMD EPYC).", "r²SCAN single point on the perfect supercell in our DFT code, 2 runs (64 to 216 atoms): 8 to 52 s each on 16 vCPUs (AMD EPYC).", "PBEsol single point on the perfect supercell in our DFT code (216 atoms): 41 s on 16 vCPUs (AMD EPYC).", "RPBE single point on the perfect supercell in our DFT code (216 atoms): 55 s on 16 vCPUs (AMD EPYC).", "r²SCAN stresses of the perfect crystal, for its volume, in our DFT code (1 atoms): 6 s on 8 vCPUs (AMD EPYC)."]}